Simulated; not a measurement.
{"formula": "SrLa2O4", "space_group": "Fd-3m", "property": "surface energy and band edges", "of": {"face": "(1 1 1)", "termination": "half a plane of La, with Sr at 0.75 Å beneath it as cut"}, "method": {"name": "r²SCAN on a slab", "program": "dft"}, "notes": ["The cut leaves half of one plane on each side, and a face that ends in a whole plane can have very different values.", "The cut breaks 6.5 La–O (2.44 Å) and 4.3 Sr–O (2.48 Å) bonds per nm², for the two new faces together.", "The slab is bare and stoichiometric. A learned potential (PET-OMat) chose its cut and starting positions, from which r²SCAN relaxed it, with its middle held.", "The remaining notes are on the crystal's structure and ground state.", "The gap in r²SCAN is typically 20 to 30% too narrow, by our tests."], "caution": "Some of these results are doubtful; see the notes after them.", "structure": {"origin_choice": 2, "cell": {"a": 10.322}, "sites": [["Sr", "8a", 0.125, 0.125, 0.125], ["La", "16d", 0.5, 0.5, 0.5], ["O", "32e", 0.264, 0.264, 0.264]], "relaxed_in": "r²SCAN", "starting_structure": "a calculated one from the Materials Project", "slab": {"atoms": 84, "thickness_A": 17.9, "surface_cell": {"a": 7.3, "b": 12.64, "gamma": 90.0}}}, "values": {"surface_energy_J_per_m2": null, "ionisation_energy_eV": null, "electron_affinity_eV": null}, "ground_state": {"method": "r²SCAN", "program": "dft", "energy_above_hull_meV_per_atom": 72, "magnetic_order": "none"}, "notes_on_the_results": {"notes": ["More than 3.5 Å below the face, neighbouring atoms move 0.5 Å against each other as the slab relaxes, so it may no longer be a piece of this crystal. So its figures are unreliable, and none is given as a value.", "The remaining notes are on the crystal's structure and ground state.", "Another structure of this formula, one from the Materials Project in space group Pnma, lies 30 meV per atom below the crystal."], "on_the_method": {"known_error": "None applies, since it gives no value."}}, "run_times": {"this_property": ["The learned potential PET-OMat, first guess at the structure, which DFT may not use (14 atoms): 15 s on 4 vCPUs (AMD EPYC).", "The learned potential PET-OMat, screening and relaxations of candidate slabs, 3 runs (at most 128 atoms): from 2.1 min (1 face) to 5.6 min (7 faces) on 16 vCPUs, summing to 10 min.", "r²SCAN single point, 11 runs (cell with vacuum): from 19 s (56 atoms, 2 k-points) to 23 min (70 atoms, 48 k-points) on 16 vCPUs, summing to 50 min.", "r²SCAN single point, 5 runs: from 8 s (14 atoms, 42 k-points) to 3.0 min (14 atoms, 864 k-points) on 4 vCPUs (AMD EPYC), summing to 5.4 min.", "r²SCAN relaxation in a fixed cell, 6 runs (cell with vacuum): from 7.6 min (56 atoms, 6 k-points, 8 steps) to 32 min (140 atoms, 4 k-points, 9 steps) on 16 vCPUs (AMD EPYC), summing to 91 min.", "r²SCAN single point with band energies, 3 runs (cell with vacuum): from 6.1 min (84 atoms, 6 k-points, bands at 14 k-points) to 17 min (140 atoms, 4 k-points, bands at 12 k-points) on 16 vCPUs (AMD EPYC), summing to 33 min.", "r²SCAN single point with band energies (14 atoms, 3×3×3 k-mesh, bands at 1 k-point): 4 s on 4 vCPUs (AMD EPYC).", "HSE06 single point with band energies (14 atoms, 3×3×3 k-mesh, bands at 2 k-points): 23 s on 16 vCPUs (AMD EPYC).", "HSE06 single point (56 atoms, 2 k-points, cell with vacuum): 7.8 min on 16 vCPUs (AMD EPYC).", "HSE06 single point (84 atoms, 2 k-points, cell with vacuum): 22 min on 32 vCPUs (AMD EPYC).", "Together these used 63 vCPU-hours.", "These runs were for 4 cuts of its faces together."]}}